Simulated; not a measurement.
{"formula": "LaPd2AlSn", "space_group": "P4/nmm", "property": "Bader charges", "method": {"name": "r²SCAN, with Bader's analysis of the density", "program": "our DFT code", "known_error": "In our tests on over 100 crystals, our DFT code's and VASP's mean charges of an element differed by 0.01 e in the median, and by about 0.3 e at most, in perchlorates, where our DFT code's match a calculation with all the electrons."}, "notes": ["Sites are numbered by element in the order of the structure's list, and are given only where an element's atoms differ by 0.05 e or more.", "A Bader charge is not an oxidation state: in a salt it's usually smaller, and in an alloy it also counts how the atoms share the space.", "Our own script averages the atoms' charges, and gives any maximum of the density on a bond between two like atoms of a non-metal or metalloid to those atoms.", "Electrons between the atoms, as in an electride, count as an atom's unless the density has a maximum there.", "The values leave out spin–orbit coupling."], "values": {"mean_charges_e": {"La": 1.61, "Pd": -1.58, "Al": 1.5, "Sn": 0.06}, "charges_of_unlike_sites_e": {"Pd1": -1.72, "Pd2": -1.44}, "mean_basin_volumes_Å3": {"La": 22.6, "Pd": 25.8, "Al": 9.4, "Sn": 22.5}}, "structure": {"origin_choice": 2, "cell": {"a": 4.563, "c": 10.176}, "sites": [["La", "2c", 0.25, 0.25, 0.2403], ["Pd", "2a", 0.75, 0.25, 0], ["Pd", "2c", 0.25, 0.25, 0.6487], ["Al", "2c", 0.25, 0.25, 0.8911], ["Sn", "2b", 0.75, 0.25, 0.5]], "relaxed_in": "r²SCAN", "starting_structure": "a calculated one from the Open Quantum Materials Database"}, "ground_state": {"method": "r²SCAN", "program": "our DFT code", "energy_above_hull_meV_per_atom": 95, "magnetic_order": "none"}, "run_times": {"this_property": ["Our DFT code, r²SCAN single point with Bader charges (10 atoms, 432 k-points): 70 s on 4 vCPUs (Intel Xeon)."]}}